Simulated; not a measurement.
{"property": "XPS core-level shifts at a defect", "host": "α-quartz SiO₂", "formula": "SiO2", "space_group": "P3_221", "defect": "F on a site of O next to Zr on a site of Si", "symbol": "F_O–Zr_Si(-1)", "charge": -1, "series": ["Core-level shifts of F in α-quartz SiO₂", "Core-level shifts of Zr in α-quartz SiO₂", "Core-level shifts of the host's atoms around a guest on a site of O next to Zr on a site of Si in α-quartz SiO₂"], "method": "Every value is calculated by DFT, and not measured, in the plane-wave PAW program VASP 6.6.1. The cell has 144 sites, on a lattice from r²SCAN in our DFT code, with one mean-value k-point, a cutoff of 410 eV and the PAW files F, O, Si_GW and Zr_sv. The start is the lowest state of this charge in an earlier search of many sites, shapes and spins, in r²SCAN and HSE06. Its relaxation is in the meta-GGA r²SCAN, as a closed shell. That state's bonds, charges and core levels are used to choose at most three atoms, within 5.5 Å of the defect. On that structure, r²SCAN, the screened hybrid HSE06 and the GGA PBEsol give each one's binding energy as the difference of two total energies (ΔSCF), without and with a whole core hole. Its electron leaves the cell, the valence electrons relax, and the atoms and the other core electrons are held. The hole has no spin, and there is no spin–orbit coupling. Such an energy holds a constant of the PAW file, so only its shift is given, from a reference in the same supercell. Our own code aligns each cell with the perfect one by its far atoms' core levels, and takes out the potential of a charged defect's images, as Kumagai and Oba's point charges (Phys. Rev. B 89, 195205) in the crystal's calculated static permittivity. Bader charges are from critic2, with the smooth valence density summed in the whole density's basins, so they can differ from all-electron ones. The warm-ups start from neutral atoms' density, which in a charged cell draws a harmless warning from VASP's mixer (BRMIX).", "definitions": "A positive shift is to a higher binding energy. It's that between two peaks of one sample, with one Fermi level, in the limit of few defects. A defect that moves the Fermi level also moves all the peaks together, which isn't counted. A charged defect's own potential is counted, with no screening by free carriers or by a nearby defect of the other sign. The initial-state part is from the Kohn–Sham core level in the ground state, and the screening part is the rest, which is negative where the electrons screen the hole better than at the reference. The final state is the one that an SCF with a closed shell reached, and there are no satellites, widths or intensities. Few atoms lie beside a dilute defect, so a shift doesn't show that its peak could be seen. A small v is a vacancy.", "lab_check": "This method missed its lab check, whose mark was a mean miss of 25%. On 36 shifts of a host's atom with one or two known bonds changed, r²SCAN's mean miss was 0.63 eV, or 56% of the measured shifts' mean size (59% in HSE06 and 52% in PBEsol). Of the 34 that were measured at 0.3 eV or more, it gave 33 the right sign and 1 almost no shift, but it gave the smaller shift of Si–H in silicon the wrong sign. All are lines of O, C, Si, Ge or As, so no metal's line was checked, and none was measured at a lone defect in a bulk crystal. They are of the same bond at a surface, at an interface or in a film, where its strain, screening and charge differ. Our shift was too large in 13 of the 14 where our defect was charged (mostly O–H), and too small in 15 of the 22 where it was neutral. On 6 shifts between two forms of a guest, mostly in heavily doped or implanted samples, r²SCAN's mean miss was 2.55 eV (89%), with every sign right. Most of that miss is from two shifts in SiO₂ between forms of opposite charge, which it made about 2.5 times too large.", "known_error": "In our tests in r²SCAN, a cell about twice as large moved 35 shifts at 16 charged defects by a mean 0.02 eV (1.5% of their mean size) and at most 0.08, and 12 shifts at 6 neutral ones by a mean 0.04 eV (6%) and at most 0.15, at a deep defect in silicon. A cutoff of 600 eV with harder PAW files for the light elements moved 20 shifts by a mean 0.01 eV (0.7%). Like atoms' core levels in the perfect cells differ by up to 0.04 eV, and mostly by under 0.01, so a shift of under 0.1 eV means little. Searching 61 defects again, with three times the random moves, found a lower state at 7 of their 183 stable charges (4%).", "notes": ["A list of an atom's neighbours stops at twelve or fourteen, and may skip mere contacts, so more atoms can lie within its range of lengths."], "lines": [{"line": "F 1s", "atom": "F1", "which": "the defect's own F", "neighbours_in_r²SCAN": "1 Zr at 1.99 Å and 1 O at 2.54 Å", "Bader_charge_in_r²SCAN_e": -0.77, "against": "the line of F_O(+1) in the same crystal", "shift_eV": {"r²SCAN": -7.54, "HSE06": -7.56, "PBEsol": -7.29}, "agreement_between_methods": "The three methods agree on the sign. They span 0.27 eV, or 4% of their mean size.", "parts_in_r²SCAN_eV": {"initial_state": -6.68, "screening": -0.86}, "alignment_and_images_included_in_r²SCAN_eV": -1.37, "reference_sites_in_r²SCAN": [{"neighbours": "2 Si at 1.74 to 1.77 Å", "Bader_charge_e": -0.88}]}, {"line": "Zr 3d", "atom": "Zr2", "which": "the defect's own Zr", "neighbours_in_r²SCAN": "3 O at 1.96 to 2.01 Å and 1 F at 1.99 Å", "Bader_charge_in_r²SCAN_e": 2.51, "against": "the line of Zr_Si(0) in the same crystal", "shift_eV": {"r²SCAN": -1.66, "HSE06": -1.69, "PBEsol": -1.59}, "agreement_between_methods": "The three methods agree on the sign. They span 0.10 eV, or 6% of their mean size.", "parts_in_r²SCAN_eV": {"initial_state": -1.32, "screening": -0.34}, "alignment_and_images_included_in_r²SCAN_eV": -0.71, "reference_sites_in_r²SCAN": [{"neighbours": "4 O at 1.93 to 1.94 Å", "Bader_charge_e": 2.63}]}, {"line": "O 1s", "atom": "O4", "which": "the O whose bonds the defect changes most, or one of several such, which is on or near a site of its own, 2.0 Å from the nearest part of the defect", "neighbours_in_r²SCAN": "1 Si at 1.60 Å and 1 Zr at 1.96 Å", "Bader_charge_in_r²SCAN_e": -1.46, "against": "the line of O in the perfect crystal", "shift_eV": {"r²SCAN": -2.18, "HSE06": -2.17, "PBEsol": -2.12}, "agreement_between_methods": "The three methods agree on the sign. They span 0.06 eV, or 3% of their mean size.", "parts_in_r²SCAN_eV": {"initial_state": -1.49, "screening": -0.69}, "alignment_and_images_included_in_r²SCAN_eV": -0.62, "reference_sites_in_r²SCAN": [{"neighbours": "2 Si at 1.61 to 1.62 Å", "Bader_charge_e": -1.62}]}], "structure_in_r²SCAN": {"shape": "One F lies between the sites, with 1 Zr at 1.99 Å, 7 O at 2.54 to 3.01 Å and 4 Si at 2.67 to 3.18 Å. One Zr lies on a 4-fold site of Si, with 3 O at 1.96 to 2.01 Å and 1 F at 1.99 Å. A 2-fold site of O is empty, 1.66 Å from the F and 1.35 Å from the Zr. Those two atoms are 1.99 Å apart.", "largest_force_eV_per_Å": 0.03, "triplet_above_the_closed_shell_at_this_structure_and_k_point_eV": 3.31, "nearest_and_most_shifted_atoms": {"columns": "atom, x, y and z (Å from the defect's middle), Bader charge (e), and initial-state shift (eV; F 1s, O 1s, Si 2p and Zr 3d) from its own site in the perfect crystal, or for one of the defect's own atoms from its reference", "rows": ["F1 0.708 0.808 0.359 -0.77 -6.68", "Zr2 -0.745 -0.104 -0.638 +2.51 -1.32", "Si3 0.433 -2.117 0.835 +1.96 -2.17", "O4 -2.036 1.191 0.070 -1.46 -1.49", "O5 0.066 0.478 -2.346 -1.46 -1.52", "O6 -2.002 -1.452 -1.448 -1.49 -1.80", "O7 2.098 1.859 2.205 -1.61 -0.85", "O8 1.971 -1.904 1.444 -1.63 -1.23", "O9 -0.463 2.678 1.726 -1.61 -0.92", "O10 3.227 1.111 -0.196 -1.61 -0.83", "Si11 0.582 1.989 2.753 +3.23 -0.69", "O12 -0.393 -2.705 2.164 -1.62 -1.17", "Si13 3.033 2.236 0.941 +3.23 -0.68", "O14 0.543 -3.428 -0.168 -1.63 -1.33", "O15 0.554 2.991 -1.579 -1.62 -0.79", "O16 0.035 0.555 3.280 -1.62 -0.67", "Si17 -1.935 -2.484 -2.654 +3.22 -1.15"]}, "references": {"F_O(+1)": "One F lies on a 2-fold site of O, with 2 Si at 1.74 to 1.77 Å.", "Zr_Si(0)": "One Zr lies on a 4-fold site of Si, with 4 O at 1.93 to 1.94 Å."}, "primitive_cell_Å": ["4.9192 0.0000 0.0000", "-2.4596 4.2602 0.0000", "0.0000 0.0000 5.4160"], "supercell_matrix": [[-2, 1, 0], [-2, -3, 0], [2, 1, 2]], "nearest_image_Å": 13}, "run_times": ["r²SCAN relaxation in VASP, with core levels and a triplet's single point, 3 runs (144 atoms): 801 to 1,418 s each on 16 vCPUs (AMD EPYC, Intel Xeon).", "r²SCAN relaxation of the perfect cell in VASP, with core levels and Bader charges (144 atoms): 271 s on 16 vCPUs (Intel Xeon).", "r²SCAN single point in VASP, and its Bader charges in critic2, 4 runs (144 atoms): 177 to 199 s each on 16 vCPUs (AMD EPYC, Intel Xeon).", "r²SCAN single points without a core hole and with each, in VASP, from a semilocal warm-up, 4 runs (144 atoms): 193 to 1,070 s each on 16 vCPUs (AMD EPYC).", "HSE06 single point without a core hole, in VASP, from a semilocal warm-up, 4 runs (144 atoms): 603 to 883 s each on 16 vCPUs (AMD EPYC).", "HSE06 single point with a core hole, in VASP, from a semilocal warm-up, 6 runs (144 atoms): 612 to 1,044 s each on 16 vCPUs (AMD EPYC).", "PBEsol single points without a core hole and with each, in VASP, from a semilocal warm-up, 4 runs (144 atoms): 118 to 680 s each on 16 vCPUs (AMD EPYC).", "PBEsol single point without a core hole, in VASP, from a semilocal warm-up (144 atoms): 74 s on 16 vCPUs (Intel Xeon)."]}